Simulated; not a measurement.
{"material": "amorphous SiO₂/largely crystalline HfO₂ with an oxide layer of 75% Rb and 25% Ta", "family": "dipole layers between amorphous silica and largely crystalline hafnia", "design": {"dopant": "Ta", "codopant": "Rb", "share": 75}, "added_cations_1e14_per_cm2": {"Rb": 5.44, "Ta": 1.81}, "method": "Learned potentials made this structure. NEP89 quenched the two films, and PET-MAD relaxed them, and then, with every mass set to 25 u, melted the middle of the stack at 5000 K, held it at 3200 K for 4.5 ps, cooled it to 1400 K in 9 ps and then to 100 K, and relaxed it. r²SCAN at 500 eV (PAW, Γ point, dipole correction) then relaxed it for up to 12 steps, towards 0.12 eV/Å. Atoms tagged 0 stayed where the potentials put them, and those tagged 2 moved as one body. The undoped stacks' and crystalline oxides' values were calculated beforehand in the DFT code, with the same PAW files. A threshold shift is the vacuum step of a blank, which is the same stack with a layer of HfO₂, less this stack's.", "check_against_measurements": "This method missed its check: for six elements, differences between mean shifts were 0.32 V off, where 0.25 was allowed and predicting no change gives 0.44. That supports a large change's direction, and not its size. The other quantities are unchecked. No measured shift was compared for Rb.", "limits": "There is no silicon channel, gate metal or fixed charge, and the layer was put at the interface by hand. The potentials have no explicit long-range electrostatics. PET-MAD's energies favour large dipoles more than r²SCAN's do, so it probably exaggerates differences between layers. The slab's free faces can set its gap. The melt's height is fixed by an assumed volume for each oxide, which the added thickness mostly repeats.", "note": "This is one small glass. Its step scatters from glass to glass by 0.6 to 1.2 V, depending on the layer, so only the mean of many is a prediction. A state's shares are as the DFT code divides it among the atoms, and another division would give other shares.", "zero_of_the_shifts": "The blank only adds HfO₂ to HfO₂, which should shift nothing, yet its vacuum step lies 0.26 ± 0.05 V from that of the stack with no layer, for an unknown cause. So the zero of these shifts is unsure by about that much, and those from the blank were mostly more negative than the measured ones.", "threshold_shift_of_all_cells_V": {"mean": -1.514, "standard_error": 0.102, "cells": 122, "mean_from_the_stack_with_no_layer": -1.242}, "r2SCAN": {"vacuum_step_hafnia_less_silica_eV": -1.475, "slab_gap_eV": 3.19, "highest_filled_state_shares": {"O": 0.95, "Si": 0.04, "Hf": 0.0, "Rb": 0.01, "Ta": 0.0}, "lowest_empty_state_shares": {"O": 0.49, "Si": 0.0, "Hf": 0.42, "Rb": 0.07, "Ta": 0.02}, "threshold_shift_V": 0.047, "largest_force_left_eV_per_angstrom": 0.283, "dopants": {"Rb": {"effective_coordination_number": 5.82, "oxygen_bond_angstrom": 2.938, "share_of_its_oxygens_on_Si": 0.6, "share_of_its_oxygens_on_Hf": 0.36}, "Ta": {"effective_coordination_number": 4.64, "oxygen_bond_angstrom": 1.925, "share_of_its_oxygens_on_Si": 0.0, "share_of_its_oxygens_on_Hf": 0.82}}, "Si_O_Si_bridges": 47, "oxygens_on_one_Si": 3, "O_O_bonds": 0}, "structure_from_the_learned_potentials": {"cell_angstrom": [10.5, 10.5, 30.0], "elements": "O Si Si Si O O O Si O O O Si Si O Si O Si Si Si O Si O O Si O O O Si Si O O O O O Si O O Si O O Si O O O O Si O O Si O O O O Si O Si O O O Si Si O O Si O O O O O O O O O O O O O O O Hf O O O Hf O O O Hf O O Hf O Hf O O O O Hf O O O Hf O O Hf O O Hf Hf Hf O O O Hf O Hf O O O O O Hf Hf Hf Hf O O O Hf Hf O O Hf O O O Hf Hf Hf O Hf O O O Rb Rb O Ta Rb O Rb O O O Ta O O Rb O Rb", "tags": "0011110000011011100100011010011000111010011111001101010011111000110111101221211111121212122121112112222112212112212122121212211112221222112122211111111111111111", "positions_angstrom": [[3.377, 3.662, 6.123], [4.443, 4.417, 7.107], [7.18, 6.578, 9.305], [5.5, 1.933, 11.559], [7.73, 9.635, 11.79], [0.779, 4.555, 12.649], [4.053, 10.207, 8.572], [3.452, 9.07, 7.569], [10.32, 10.194, 5.937], [0.429, 7.787, 7.22], [9.6, 4.135, 7.435], [3.579, 7.238, 11.365], [4.746, 9.978, 10.003], [0.727, 4.237, 5.48], [4.456, 5.67, 13.655], [1.999, 2.234, 12.559], [0.429, 7.237, 11.285], [1.226, 7.245, 8.569], [0.24, 4.218, 8.553], [3.355, 4.527, 13.258], [5.361, 7.169, 7.052], [0.87, 9.965, 8.392], [9.397, 2.346, 5.446], [8.375, 8.141, 11.608], [0.736, 1.122, 10.359], [4.699, 8.564, 6.665], [8.396, 4.522, 12.32], [9.644, 3.925, 5.848], [10.428, 0.563, 9.067], [9.915, 8.226, 12.083], [8.944, 0.086, 9.633], [4.219, 6.012, 6.985], [7.773, 5.666, 8.079], [6.551, 6.678, 6.06], [0.571, 1.475, 11.984], [5.072, 3.403, 10.972], [10.128, 3.786, 9.963], [0.819, 9.331, 6.892], [5.496, 1.801, 13.121], [2.749, 7.837, 8.407], [1.814, 3.294, 6.326], [8.132, 7.682, 10.04], [0.229, 0.316, 12.966], [4.498, 0.758, 10.947], [7.536, 7.105, 12.56], [2.175, 3.831, 12.331], [6.019, 4.172, 6.715], [0.948, 5.666, 8.665], [7.561, 0.101, 10.443], [6.329, 9.89, 9.661], [9.992, 1.498, 7.814], [10.066, 5.906, 11.136], [1.41, 1.772, 5.916], [4.008, 4.348, 10.19], [2.364, 9.515, 6.441], [7.235, 5.285, 6.57], [4.247, 7.083, 12.862], [2.539, 4.005, 10.761], [0.574, 7.929, 9.846], [9.937, 4.264, 11.569], [7.164, 5.549, 12.137], [4.112, 3.984, 8.632], [5.928, 7.349, 8.58], [10.37, 1.303, 6.232], [6.75, 5.606, 10.552], [9.909, 2.636, 12.082], [1.483, 3.366, 7.924], [7.013, 1.548, 10.939], [4.156, 8.662, 10.816], [2.0, 7.18, 11.751], [4.086, 5.972, 10.485], [8.346, 4.826, 5.453], [5.665, 0.858, 16.601], [3.466, 5.26, 22.736], [10.464, 0.009, 22.733], [5.282, 1.341, 20.958], [6.964, 7.788, 22.546], [6.943, 0.908, 18.843], [1.755, 7.995, 16.363], [3.404, 7.854, 20.452], [5.167, 6.534, 20.95], [5.073, 8.906, 20.006], [3.705, 0.631, 18.73], [10.466, 3.786, 24.122], [6.785, 6.399, 18.75], [8.714, 2.493, 24.493], [1.806, 6.378, 20.896], [1.715, 1.123, 23.016], [4.86, 3.314, 19.295], [5.214, 7.745, 24.502], [3.466, 3.785, 24.119], [10.28, 0.966, 18.818], [5.217, 1.122, 23.016], [9.738, 8.749, 17.413], [4.278, 5.995, 15.251], [8.552, 0.899, 16.595], [3.464, 2.534, 22.533], [8.786, 10.237, 18.362], [3.552, 6.312, 18.841], [1.719, 4.933, 24.553], [3.465, 0.007, 22.73], [8.715, 6.378, 23.033], [1.714, 2.492, 24.487], [7.012, 4.414, 20.401], [1.492, 5.208, 19.223], [8.715, 10.189, 24.55], [10.466, 5.262, 22.74], [7.012, 7.985, 20.156], [10.464, 9.042, 24.129], [3.501, 1.942, 20.14], [8.832, 9.172, 20.213], [5.215, 2.491, 24.488], [10.458, 2.538, 22.535], [8.591, 5.207, 19.101], [5.216, 4.932, 24.552], [10.468, 8.029, 20.485], [10.456, 7.789, 22.547], [8.712, 7.746, 24.508], [1.747, 8.855, 20.117], [6.964, 2.536, 22.533], [9.936, 7.016, 15.153], [8.714, 1.126, 23.019], [6.922, 2.384, 20.32], [5.217, 6.374, 23.03], [6.966, 3.785, 24.121], [8.719, 1.646, 20.889], [7.074, 8.951, 18.365], [1.73, 1.209, 20.942], [5.261, 10.049, 18.132], [3.465, 9.041, 24.125], [6.967, 5.261, 22.738], [1.716, 10.188, 24.547], [0.122, 2.21, 20.275], [5.214, 10.188, 24.548], [1.712, 7.746, 24.5], [8.717, 4.934, 24.554], [3.291, 6.941, 16.789], [5.397, 5.194, 19.531], [6.965, 9.04, 24.128], [9.108, 5.681, 17.25], [1.715, 6.375, 23.03], [6.966, 0.008, 22.733], [3.463, 7.786, 22.545], [10.216, 4.165, 19.724], [9.641, 4.201, 14.94], [4.095, 2.633, 15.211], [6.977, 3.27, 15.689], [7.147, 2.062, 16.997], [8.147, 1.306, 13.642], [1.572, 5.61, 17.228], [0.67, 10.33, 15.435], [2.087, 3.347, 19.551], [10.494, 6.688, 19.031], [4.487, 8.494, 17.073], [0.007, 7.081, 16.823], [7.788, 3.291, 18.403], [5.958, 5.19, 13.207], [4.994, 9.701, 13.649], [8.611, 6.635, 20.774], [7.114, 7.07, 15.854]]}, "structure_after_r2SCAN": {"cell_angstrom": [10.5, 10.5, 30.0], "elements": "O Si Si Si O O O Si O O O Si Si O Si O Si Si Si O Si O O Si O O O Si Si O O O O O Si O O Si O O Si O O O O Si O O Si O O O O Si O Si O O O Si Si O O Si O O O O O O O O O O O O O O O Hf O O O Hf O O O Hf O O Hf O Hf O O O O Hf O O O Hf O O Hf O O Hf Hf Hf O O O Hf O Hf O O O O O Hf Hf Hf Hf O O O Hf Hf O O Hf O O O Hf Hf Hf O Hf O O O Rb Rb O Ta Rb O Rb O O O Ta O O Rb O Rb", "tags": "0011110000011011100100011010011000111010011111001101010011111000110111101221211111121212122121112112222112212112212122121212211112221222112122211111111111111111", "positions_angstrom": [[3.377, 3.662, 6.123], [4.443, 4.417, 7.107], [7.182, 6.569, 9.296], [5.501, 1.889, 11.574], [7.804, 9.572, 11.776], [0.833, 4.45, 12.675], [4.053, 10.207, 8.572], [3.452, 9.07, 7.569], [10.32, 10.194, 5.937], [0.429, 7.787, 7.22], [9.6, 4.135, 7.435], [3.641, 7.186, 11.427], [4.759, 9.936, 10.001], [0.727, 4.237, 5.48], [4.57, 5.537, 13.656], [2.07, 2.163, 12.538], [0.488, 7.186, 11.297], [1.226, 7.245, 8.569], [0.24, 4.218, 8.553], [3.421, 4.427, 13.288], [5.361, 7.169, 7.052], [0.87, 9.965, 8.392], [9.397, 2.346, 5.446], [8.411, 8.072, 11.6], [0.772, 1.092, 10.348], [4.699, 8.564, 6.665], [8.445, 4.428, 12.246], [9.644, 3.925, 5.848], [10.428, 0.563, 9.067], [9.956, 8.152, 12.121], [8.953, 0.088, 9.642], [4.219, 6.012, 6.985], [7.773, 5.666, 8.079], [6.551, 6.678, 6.06], [0.639, 1.415, 11.97], [5.112, 3.354, 10.95], [10.162, 3.741, 9.97], [0.819, 9.331, 6.892], [5.425, 1.76, 13.137], [2.749, 7.837, 8.407], [1.814, 3.294, 6.326], [8.179, 7.639, 10.028], [0.422, 0.212, 12.946], [4.493, 0.735, 10.92], [7.622, 7.007, 12.547], [2.246, 3.766, 12.347], [6.019, 4.172, 6.715], [0.948, 5.666, 8.665], [7.574, 0.053, 10.46], [6.343, 9.847, 9.675], [9.992, 1.498, 7.814], [10.166, 5.843, 11.168], [1.41, 1.772, 5.916], [4.04, 4.311, 10.196], [2.364, 9.515, 6.441], [7.235, 5.285, 6.57], [4.29, 6.98, 12.929], [2.577, 3.964, 10.774], [0.603, 7.913, 9.873], [9.997, 4.188, 11.587], [7.231, 5.469, 12.088], [4.112, 3.984, 8.632], [5.928, 7.349, 8.58], [10.37, 1.303, 6.232], [6.764, 5.58, 10.525], [9.964, 2.54, 12.107], [1.483, 3.366, 7.924], [7.017, 1.483, 10.994], [4.175, 8.625, 10.848], [2.048, 7.196, 11.811], [4.111, 5.933, 10.515], [8.346, 4.826, 5.453], [6.222, 0.329, 16.913], [4.159, 4.555, 22.944], [11.158, -0.696, 22.941], [5.979, 0.659, 21.166], [7.658, 7.082, 22.754], [7.661, 0.229, 19.051], [2.275, 7.449, 16.607], [4.103, 7.156, 20.653], [5.826, 5.806, 21.154], [5.78, 8.221, 20.268], [4.34, -0.092, 19.042], [11.159, 3.081, 24.329], [7.479, 5.716, 18.955], [9.407, 1.787, 24.701], [2.48, 5.668, 21.099], [2.408, 0.418, 23.223], [5.567, 2.621, 19.478], [5.908, 7.04, 24.709], [4.159, 3.079, 24.326], [10.916, 0.283, 19.006], [5.91, 0.416, 23.223], [10.245, 8.0, 17.492], [4.61, 5.674, 15.276], [9.127, 0.213, 16.738], [4.157, 1.828, 22.74], [9.447, 9.546, 18.494], [4.206, 5.644, 19.025], [2.412, 4.227, 24.76], [4.158, -0.699, 22.938], [9.408, 5.673, 23.241], [2.408, 1.787, 24.694], [7.686, 3.735, 20.602], [2.188, 4.534, 19.408], [9.409, 9.484, 24.757], [11.159, 4.557, 22.948], [7.706, 7.309, 20.339], [11.158, 8.336, 24.336], [4.184, 1.28, 20.377], [9.541, 8.46, 20.35], [5.908, 1.786, 24.695], [11.151, 1.832, 22.742], [9.279, 4.504, 19.33], [5.909, 4.226, 24.759], [11.161, 7.316, 20.699], [11.15, 7.084, 22.754], [9.406, 7.041, 24.716], [2.435, 8.143, 20.342], [7.657, 1.83, 22.741], [10.579, 6.208, 15.309], [9.408, 0.42, 23.226], [7.613, 1.7, 20.538], [5.911, 5.668, 23.237], [7.66, 3.079, 24.329], [9.411, 0.953, 21.109], [7.71, 8.285, 18.567], [2.405, 0.538, 21.149], [5.912, 9.416, 18.383], [4.159, 8.335, 24.332], [7.66, 4.555, 22.946], [2.41, 9.482, 24.754], [0.797, 1.512, 20.463], [5.907, 9.482, 24.755], [2.406, 7.04, 24.708], [9.41, 4.228, 24.761], [3.826, 6.43, 16.986], [6.076, 4.516, 19.708], [7.659, 8.334, 24.335], [9.757, 4.939, 17.452], [2.409, 5.67, 23.237], [7.659, -0.698, 22.941], [4.156, 7.08, 22.752], [10.916, 3.473, 19.913], [10.357, 3.388, 15.115], [4.741, 2.534, 15.537], [7.58, 2.679, 15.951], [7.78, 1.412, 17.228], [8.125, 1.173, 13.642], [2.225, 4.98, 17.4], [0.345, 8.957, 14.795], [2.793, 2.681, 19.726], [11.169, 6.009, 19.207], [5.096, 7.874, 17.385], [0.602, 6.356, 17.007], [8.491, 2.602, 18.633], [6.037, 5.055, 13.131], [3.557, 10.142, 13.324], [9.313, 5.936, 20.993], [7.641, 6.306, 15.993]]}, "run_times": ["melt and quench of 2 cells with the learned potential PET-MAD, 64 runs (160 atoms): 2,483 to 6,581 s each on 4 vCPUs (AMD EPYC, Intel Xeon).", "r²SCAN relaxation, 122 runs (160 atoms): 119 to 1,539 s each on 16 vCPUs (AMD EPYC, Intel Xeon).", "HSE06 single point, 3 runs (160 atoms): 380 to 467 s each on 16 vCPUs (AMD EPYC)."]}